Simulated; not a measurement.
{"formula": "Ag6ZnF12", "space_group": "R-3", "property": "phonon spectrum", "method": {"name": "harmonic phonons by finite displacements in r²SCAN", "program": "The DFT code for the forces and phonopy 4.13 for the interpolation, with our own scripts for the force constants and sums", "known_error": "In our tests on crystals that r²SCAN makes magnetic metals, the highest optical frequency at Γ, without any longitudinal shift, was typically 4% from the measured one and at worst 19% (12 crystals), but it gave a stable ferromagnet (hcp Co) a large imaginary mode in two programs."}, "notes": ["The force constants are from frozen waves at 4 distinct wavevectors, on a superlattice that is at least 13 Å across.", "The electrons are smeared by 0.15 eV, which weakens any anomaly that comes from the Fermi surface.", "The sums over the modes are given whether or not the crystal survives to each temperature, and leave out anharmonicity, thermal expansion, the electrons' part and the spins' part.", "The k-points can move a metal's low modes far: in our tests a denser mesh raised one by half in one metal, and made a large imaginary one real in another.", "The spectrum is that of this magnetic state, and weak moments that the real metal lacks could hide an instability.", "An instability that the Fermi surface causes between the calculated wavevectors could be missed, as could a weak one to a uniform strain.", "The Debye temperature is that of a Debye spectrum with the same mean frequency, and can lie far from the usual one, which rests on the sound waves.", "The dispersion's lines are in the reciprocal axes of the conventional cell, and run from Γ up to the wave that doubles the primitive cell. A point with * is interpolated, which is least sure for the lowest branches, and can make a real mode imaginary.", "Wavevectors q are in the reciprocal axes of the conventional cell. After ≡ comes the shortest equivalent one.", "The remaining notes are on the crystal's structure and ground state.", "Without a U, r²SCAN can turn an insulating oxide or halide with moments into a metal.", "r²SCAN can give a metal moments that are too large, or that the real one lacks, and can choose the wrong order."], "caution": "Some of these results are doubtful; see the notes after them.", "structure": {"cell": {"a": 10.129, "c": 9.11}, "sites": [["Ag", "18f", 0.0535, 0.2564, 0.6562], ["Zn", "3a", 0, 0, 0], ["F", "18f", 0.0196, 0.2379, 0.4088], ["F", "18f", 0.0432, 0.1853, 0.8817]], "relaxed_in": "r²SCAN", "starting_structure": "a calculated one from the Alexandria database"}, "values": {"has_imaginary_modes": false, "highest_frequency_cm-1": 458, "optical_frequencies_at_gamma_cm-1": [51, 53, 53, 59, 74, 83, 83, 89, 89, 96, 96, 105, 106, 106, 108, 115, 115, 125, 143, 143, 146, 150, 150, 151, 169, 169, 178, 179, 186, 186, 200, 212, 212, 226, 226, 238, 241, 241, 245, 251, 255, 255, 274, 292, 292, 332, 332, 337, 337, 349, 360, 399, 399, 458], "frequencies_at_zone_boundary_cm-1": {"q = (0, 1/2, 1) ≡ (1/2, 1/2, 0)": [39, 50, 51, 54, 58, 58, 67, 70, 70, 76, 88, 89, 91, 94, 103, 105, 106, 108, 125, 129, 131, 135, 143, 145, 147, 160, 164, 166, 177, 181, 183, 185, 195, 197, 207, 209, 213, 213, 214, 234, 234, 240, 246, 257, 260, 287, 289, 301, 324, 327, 335, 341, 363, 369, 399, 406, 455], "q = (1/2, 0, 1/2)": [39, 39, 44, 50, 55, 60, 64, 67, 69, 74, 84, 87, 96, 97, 102, 102, 104, 111, 119, 125, 129, 141, 148, 155, 157, 159, 167, 171, 176, 177, 184, 188, 191, 193, 196, 201, 214, 222, 222, 235, 236, 245, 248, 256, 259, 280, 288, 302, 329, 333, 338, 341, 358, 360, 397, 404, 455], "q = (0, 0, 3/2) ≡ (0, 1, 1/2)": [44, 44, 51, 56, 65, 65, 70, 70, 74, 76, 77, 77, 92, 92, 93, 117, 117, 117, 126, 129, 129, 145, 145, 154, 155, 155, 172, 172, 180, 181, 181, 183, 199, 204, 204, 209, 214, 214, 214, 223, 223, 227, 234, 262, 262, 289, 291, 291, 331, 331, 332, 332, 366, 375, 405, 405, 454]}, "dispersion_cm-1": {"(ζ, 0, 0)": {"ζ = 0": [0, 0, 0, 51, 53, 53, 59, 74, 83, 83, 89, 89, 96, 96, 105, 106, 106, 108, 115, 115, 125, 143, 143, 146, 150, 150, 151, 169, 169, 178, 179, 186, 186, 200, 212, 212, 226, 226, 238, 241, 241, 245, 251, 255, 255, 274, 292, 292, 332, 332, 337, 337, 349, 360, 399, 399, 458], "ζ = 3/4*": [40, 47, 51, 53, 57, 62, 66, 68, 76, 78, 84, 88, 92, 95, 99, 103, 108, 112, 121, 126, 134, 141, 141, 145, 150, 153, 158, 170, 173, 181, 187, 191, 195, 199, 202, 206, 210, 213, 223, 227, 231, 238, 248, 258, 259, 288, 298, 301, 316, 320, 340, 349, 352, 374, 400, 404, 455], "ζ = 3/2": [39, 50, 51, 54, 58, 58, 67, 70, 70, 76, 88, 89, 91, 94, 103, 105, 106, 108, 125, 129, 131, 135, 143, 145, 147, 160, 164, 166, 177, 181, 183, 185, 195, 197, 207, 209, 213, 213, 214, 234, 234, 240, 246, 257, 260, 287, 289, 301, 324, 327, 335, 341, 363, 369, 399, 406, 455]}, "(ζ, ζ, 0)": {"ζ = 0": [0, 0, 0, 51, 53, 53, 59, 74, 83, 83, 89, 89, 96, 96, 105, 106, 106, 108, 115, 115, 125, 143, 143, 146, 150, 150, 151, 169, 169, 178, 179, 186, 186, 200, 212, 212, 226, 226, 238, 241, 241, 245, 251, 255, 255, 274, 292, 292, 332, 332, 337, 337, 349, 360, 399, 399, 458], "ζ = 1/3*": [32, 39, 51, 54, 55, 61, 63, 72, 75, 78, 84, 86, 94, 97, 103, 104, 107, 112, 118, 122, 132, 137, 145, 145, 150, 155, 164, 172, 176, 180, 183, 185, 188, 201, 203, 208, 212, 215, 224, 231, 237, 242, 249, 257, 259, 277, 296, 298, 324, 326, 339, 342, 360, 365, 399, 404, 456], "ζ = 1/2": [39, 50, 51, 54, 58, 58, 67, 70, 70, 76, 88, 89, 91, 94, 103, 105, 106, 108, 125, 129, 131, 135, 143, 145, 147, 160, 164, 166, 177, 181, 183, 185, 195, 197, 207, 209, 213, 213, 214, 234, 234, 240, 246, 257, 260, 287, 289, 301, 324, 327, 335, 341, 363, 369, 399, 406, 455]}, "(0, 0, ζ)": {"ζ = 0": [0, 0, 0, 51, 53, 53, 59, 74, 83, 83, 89, 89, 96, 96, 105, 106, 106, 108, 115, 115, 125, 143, 143, 146, 150, 150, 151, 169, 169, 178, 179, 186, 186, 200, 212, 212, 226, 226, 238, 241, 241, 245, 251, 255, 255, 274, 292, 292, 332, 332, 337, 337, 349, 360, 399, 399, 458], "ζ = 3/4*": [42, 42, 48, 57, 57, 63, 64, 64, 71, 77, 77, 88, 96, 98, 98, 106, 107, 107, 124, 124, 124, 144, 144, 154, 154, 154, 160, 173, 173, 173, 186, 191, 191, 199, 205, 205, 215, 215, 215, 234, 236, 236, 252, 257, 257, 289, 296, 296, 324, 324, 342, 342, 354, 370, 401, 401, 455], "ζ = 3/2": [44, 44, 51, 56, 65, 65, 70, 70, 74, 76, 77, 77, 92, 92, 93, 117, 117, 117, 126, 129, 129, 145, 145, 154, 155, 155, 172, 172, 180, 181, 181, 183, 199, 204, 204, 209, 214, 214, 214, 223, 223, 227, 234, 262, 262, 289, 291, 291, 331, 331, 332, 332, 366, 375, 405, 405, 454]}}, "density_of_states": {"bin_width_cm-1": 25, "percent_of_modes": [0, 4, 11, 9, 9, 7, 9, 9, 9, 7, 4, 4, 3, 5, 3, 1, 2, 0, 2]}, "mean_frequency_cm-1": 187, "mean_frequency_by_element_cm-1": {"Ag": 119, "Zn": 192, "F": 220}, "debye_temperature_of_the_mean_frequency_K": 358, "widest_gap_cm-1": 48, "branch_groups": [{"branches": 45, "range_cm-1": [0, 262], "kinetic_energy_percent": {"F": 57, "Ag": 37}}, {"branches": 9, "range_cm-1": [271, 378], "kinetic_energy_percent": {"F": 84, "Ag": 15}}, {"branches": 2, "range_cm-1": [397, 406], "kinetic_energy_percent": {"F": 91}}, {"branches": 1, "range_cm-1": [454, 458], "kinetic_energy_percent": {"F": 96}}], "zero_point_energy_meV_per_atom": 34.7, "vibrational_free_energy_meV_per_atom": {"50 K": 34, "100 K": 30, "200 K": 11, "298 K": -19, "600 K": -151, "1000 K": -385}, "vibrational_entropy_J_per_K_mol_atoms": {"50 K": 4.2, "100 K": 11.7, "200 K": 24.3, "298 K": 33.1, "600 K": 49.8, "1000 K": 62.3}, "isochoric_heat_capacity_J_per_K_mol_atoms": {"50 K": 7.3, "100 K": 14.7, "200 K": 21.0, "298 K": 22.9, "600 K": 24.4, "1000 K": 24.7}, "isochoric_specific_heat_at_298_K_J_per_g_K": 0.463, "mean_on_site_force_constant_N_per_m": {"Ag": 132, "Zn": 169, "F": 65}, "rms_displacement_along_one_axis_at_298_K_Å": {"Ag": 0.119, "Zn": 0.097, "F": 0.145}, "rms_displacement_along_one_axis_at_0_K_Å": {"Ag": 0.044, "Zn": 0.042, "F": 0.073}, "rms_displacement_by_axis_at_298_K_Å": {"Ag": {"c": 0.095, "perpendicular to c": 0.13}, "Zn": {"c": 0.089, "perpendicular to c": 0.1}, "F": {"c": 0.137, "perpendicular to c": 0.149}}}, "ground_state": {"method": "r²SCAN", "program": "dft", "energy_above_hull_meV_per_atom": 18, "magnetic_order": "ferromagnetic"}, "notes_on_the_results": {"notes": ["The zone's boundary is listed only where a wave doubles the cell. The softest mode there has 79% of its kinetic energy on Ag and 21% on F, and moves the atoms mostly perpendicular to c.", "It's calculated as a metal, without LO–TO splitting, so if the real crystal has a gap, the top of each band of modes may be too low.", "The forces are those of its calculated ferromagnetic order at 0 K."]}, "run_times": {"this_property": ["r²SCAN single point, 92 runs (spin-polarised): from 18 s (19 atoms, 160 k-points) to 2.5 min (38 atoms, 80 k-points) on 16 vCPUs, summing to 2.7 h.", "phonopy, phonon spectrum and thermal properties from given force constants (19 atoms): 2 s on 4 vCPUs (Intel Xeon).", "phonopy, phonon density of states from given force constants (19 atoms): 2 s on 4 vCPUs (Intel Xeon).", "phonopy, phonon dispersion from given force constants (19 atoms): 1 s on 4 vCPUs (Intel Xeon).", "Together these used 43 vCPU-hours."]}}